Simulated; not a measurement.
{"material": "amorphous SiO₂/largely crystalline HfO₂ with an oxide layer of 50% Lu and 50% Yb", "family": "dipole layers between amorphous silica and largely crystalline hafnia", "design": {"dopant": "Lu", "codopant": "Yb", "share": 50}, "added_cations_1e14_per_cm2": {"Lu": 3.63, "Yb": 3.63}, "method": "Learned potentials made this structure. NEP89 quenched the two films, and PET-MAD relaxed them, and then, with every mass set to 25 u, melted the middle of the stack at 5000 K, held it at 3200 K for 4.5 ps, cooled it to 1400 K in 9 ps and then to 100 K, and relaxed it. r²SCAN in VASP at 420 eV (PAW, Γ point, dipole correction) then relaxed it for up to 12 steps, towards 0.12 eV/Å. Atoms tagged 0 stayed where the potentials put them, and those tagged 2 moved as one body. A threshold shift is the vacuum step of a blank, which is the same stack with a layer of HfO₂, less this stack's. The learned potential is poor for open 4f shells, so it melted Lu in place of Yb, and only the DFT relaxation tells the two apart. There Yb is trivalent, with its 4f electrons held in the core, so their levels are left out of the gap. Our DFT code has no PAW file of Eu, Gd or Yb with 4f in the core, so VASP calculated these cells. The undoped ones are our DFT code's.", "check_against_measurements": "This method missed its check: for six elements, differences between mean shifts were 0.32 V off, where 0.25 was allowed and predicting no change gives 0.44. That supports a large change's direction, and not its size. The other quantities are unchecked. No measured shift was compared for Lu. No measured shift was compared for Yb.", "limits": "There is no silicon channel, gate metal or fixed charge, and the layer was put at the interface by hand. The potentials have no explicit long-range electrostatics. PET-MAD's energies favour large dipoles more than r²SCAN's do, so it probably exaggerates differences between layers. The slab's free faces can set its gap. The melt's height is fixed by an assumed volume for each oxide, which the added thickness mostly repeats.", "note": "This is one small glass. Its step scatters from glass to glass by 0.6 to 1.2 V, depending on the layer, so only the mean of many is a prediction. A state's shares are of its weight inside VASP's PAW spheres, and another division would give other shares.", "zero_of_the_shifts": "The blank only adds HfO₂ to HfO₂, which should shift nothing, yet its vacuum step lies 0.26 ± 0.05 V from that of the stack with no layer, for an unknown cause. So the zero of these shifts is unsure by about that much, and those from the blank were mostly more negative than the measured ones.", "threshold_shift_of_all_cells_V": {"mean": -0.288, "standard_error": 0.083, "cells": 128, "mean_from_the_stack_with_no_layer": -0.023}, "r2SCAN": {"vacuum_step_hafnia_less_silica_eV": -2.649, "slab_gap_eV": 3.011, "highest_filled_state_shares": {"Si": 0.0, "O": 0.93, "Hf": 0.0, "Yb": 0.01, "Lu": 0.06}, "lowest_empty_state_shares": {"Si": 0.0, "O": 0.15, "Hf": 0.85, "Yb": 0.0, "Lu": 0.0}, "threshold_shift_V": 1.687, "largest_force_left_eV_per_angstrom": 0.678, "dopants": {"Lu": {"effective_coordination_number": 4.9, "oxygen_bond_angstrom": 2.158, "share_of_its_oxygens_on_Si": 0.6, "share_of_its_oxygens_on_Hf": 0.5}, "Yb": {"effective_coordination_number": 4.54, "oxygen_bond_angstrom": 2.166, "share_of_its_oxygens_on_Si": 0.44, "share_of_its_oxygens_on_Hf": 0.72}}, "Si_O_Si_bridges": 39, "oxygens_on_one_Si": 18, "O_O_bonds": 0}, "structure_from_the_learned_potentials": {"cell_angstrom": [10.5, 10.5, 29.0], "elements": "Si O Si O O Si Si O Si O O O O Si O Si O O O O Si O Si O O Si Si Si O O O O Si O O Si O O O Si O O O Si O Si O O O O O O O Si Si O O O O O O O Si Si Si O Si O O Si O O Hf Hf Hf Hf Hf O O O Hf Hf O Hf Hf O O O O O O Hf O O O O O O Hf Hf O Hf O O O O O O Hf O O O Hf O Hf O Hf Hf O O O O O Hf O Hf O O O O O Hf Hf O Hf Hf O O O O O O O O Yb Lu Yb O Yb O Yb O O O O Lu O O O Lu O O Lu O", "tags": "11110010100100000000010111100001010100101010001010110011000111111111001122212222211122112112121211111212111212122212112122121212122112212111212211111111111111111111", "positions_angstrom": [[7.077, 4.742, 9.095], [0.95, 2.137, 15.461], [2.236, 1.897, 10.4], [2.279, 4.307, 16.349], [0.617, 8.298, 5.724], [5.634, 7.336, 8.404], [1.11, 3.153, 16.634], [6.863, 6.361, 8.854], [7.975, 0.535, 11.929], [8.092, 10.269, 7.8], [0.619, 5.64, 5.859], [4.982, 8.083, 9.729], [3.835, 1.949, 5.233], [0.667, 4.243, 6.689], [4.625, 6.351, 7.578], [8.202, 0.136, 6.205], [4.425, 3.103, 7.475], [7.179, 9.641, 5.393], [0.771, 4.534, 8.288], [8.822, 2.155, 8.434], [4.677, 1.736, 8.313], [5.876, 3.96, 9.815], [8.435, 2.931, 7.067], [2.614, 9.185, 9.693], [8.744, 6.447, 12.125], [3.137, 5.791, 11.457], [3.388, 0.456, 12.797], [1.352, 7.004, 6.319], [7.817, 1.752, 6.082], [5.42, 7.312, 5.232], [9.778, 3.491, 6.367], [0.091, 9.127, 10.38], [3.579, 0.453, 5.876], [7.204, 4.257, 12.482], [2.006, 3.444, 6.257], [3.779, 8.654, 10.685], [9.753, 10.49, 5.725], [1.272, 7.04, 7.953], [4.254, 4.916, 12.277], [5.799, 8.831, 5.798], [4.103, 9.842, 11.793], [2.869, 7.014, 5.771], [2.288, 1.251, 11.889], [7.788, 0.97, 8.848], [6.238, 1.427, 8.637], [0.658, 9.84, 6.221], [8.344, 4.696, 10.106], [2.009, 0.063, 5.667], [0.392, 5.832, 10.362], [0.725, 9.852, 7.83], [8.205, 0.583, 10.337], [2.599, 6.768, 14.256], [3.978, 0.544, 7.454], [3.627, 3.347, 6.079], [0.696, 4.525, 11.355], [1.274, 0.959, 9.554], [5.976, 8.555, 7.391], [4.214, 4.76, 5.48], [7.401, 4.099, 7.59], [7.434, 8.298, 15.669], [3.315, 7.396, 11.626], [3.779, 1.933, 9.747], [8.452, 4.92, 11.743], [1.369, 5.83, 9.066], [6.139, 5.243, 16.039], [1.35, 1.006, 20.134], [1.123, 9.837, 9.399], [1.506, 3.327, 10.604], [4.566, 9.791, 5.315], [4.319, 6.324, 5.975], [5.182, 3.955, 15.602], [2.838, 5.64, 9.823], [6.854, 4.442, 22.236], [9.441, 2.689, 23.335], [4.191, 9.691, 23.328], [2.706, 4.724, 18.392], [9.443, 9.688, 23.332], [8.294, 0.942, 23.76], [5.445, 6.19, 21.752], [2.723, 6.191, 21.947], [1.607, 4.442, 22.239], [5.485, 6.028, 19.546], [0.813, 7.997, 16.433], [2.847, 0.728, 18.412], [9.44, 6.187, 23.334], [5.485, 4.444, 23.711], [9.043, 6.518, 18.327], [1.513, 4.462, 20.054], [0.234, 7.944, 23.701], [0.938, 8.017, 19.943], [4.287, 1.682, 13.39], [1.607, 7.942, 22.231], [6.24, 9.776, 17.72], [8.293, 4.442, 23.763], [6.728, 4.484, 20.118], [0.234, 4.437, 23.709], [1.283, 6.155, 18.154], [3.686, 6.53, 18.724], [5.466, 8.507, 16.122], [1.906, 8.404, 14.801], [6.686, 1.362, 12.352], [6.856, 7.936, 22.233], [5.421, 9.878, 14.818], [2.72, 2.694, 21.951], [6.806, 0.809, 20.108], [4.375, 4.056, 19.223], [7.134, 2.538, 18.117], [0.196, 2.684, 21.753], [5.822, 2.636, 19.625], [7.975, 6.188, 21.941], [9.437, 4.316, 19.815], [5.441, 2.7, 21.752], [6.857, 0.942, 22.233], [2.72, 9.692, 21.94], [10.472, 9.942, 19.597], [5.483, 0.943, 23.7], [0.166, 2.77, 19.546], [5.482, 9.762, 19.612], [8.294, 7.934, 23.76], [8.904, 9.356, 18.518], [7.97, 2.693, 21.946], [3.044, 7.945, 23.758], [4.379, 1.181, 19.592], [4.191, 2.693, 23.337], [1.28, 9.906, 18.089], [1.605, 0.941, 22.233], [6.149, 5.642, 17.689], [3.044, 0.94, 23.759], [6.254, 7.875, 20.005], [0.193, 9.693, 21.747], [5.485, 7.942, 23.704], [7.961, 0.62, 17.569], [10.452, 6.08, 19.634], [3.043, 4.445, 23.768], [4.192, 6.192, 23.337], [2.225, 8.014, 18.025], [5.443, 9.687, 21.744], [7.101, 1.201, 15.846], [9.257, 10.37, 16.008], [1.82, 2.621, 18.128], [0.2, 6.187, 21.754], [0.146, 8.849, 13.828], [0.234, 0.936, 23.707], [7.967, 9.689, 21.951], [3.615, 5.062, 14.438], [7.578, 10.1, 14.472], [9.208, 8.111, 16.816], [5.25, 6.467, 15.377], [0.196, 0.54, 14.35], [7.853, 9.436, 12.352], [5.11, 1.68, 15.371], [3.629, 9.305, 18.981], [9.507, 1.259, 18.962], [7.7, 4.99, 15.875], [10.247, 3.615, 17.419], [5.659, 3.186, 11.733], [3.388, 8.429, 16.4], [9.864, 4.07, 12.09], [9.178, 0.902, 13.01], [8.232, 4.496, 17.877], [2.46, 10.248, 13.97], [3.725, 1.116, 16.779], [9.602, 8.265, 11.996], [1.827, 5.213, 12.321]]}, "structure_after_r2SCAN": {"cell_angstrom": [10.5, 10.5, 29.0], "elements": "Si O Si O O Si Si O Si O O O O Si O Si O O O O Si O Si O O Si Si Si O O O O Si O O Si O O O Si O O O Si O Si O O O O O O O Si Si O O O O O O O Si Si Si O Si O O Si O O Hf Hf Hf Hf Hf O O O Hf Hf O Hf Hf O O O O O O Hf O O O O O O Hf Hf O Hf O O O O O O Hf O O O Hf O Hf O Hf Hf O O O O O Hf O Hf O O O O O Hf Hf O Hf Hf O O O O O O O O Yb Lu Yb O Yb O Yb O O O O Lu O O O Lu O O Lu O", "tags": "11110010100100000000010111100001010100101010001010110011000111111111001122212222211122112112121211111212111212122212112122121212122112212111212211111111111111111111", "positions_angstrom": [[7.108, 4.75, 9.088], [1.239, 2.157, 15.165], [2.238, 1.914, 10.38], [2.58, 4.334, 16.063], [0.617, 8.298, 5.724], [5.634, 7.336, 8.404], [1.414, 3.18, 16.328], [6.863, 6.361, 8.854], [8.121, 0.547, 11.9], [8.092, 10.269, 7.8], [0.619, 5.64, 5.859], [5.023, 8.079, 9.726], [3.835, 1.949, 5.233], [0.667, 4.243, 6.689], [4.625, 6.351, 7.578], [8.202, 0.136, 6.205], [4.425, 3.103, 7.475], [7.179, 9.641, 5.393], [0.771, 4.534, 8.288], [8.822, 2.155, 8.434], [4.677, 1.736, 8.313], [5.919, 3.934, 9.785], [8.435, 2.931, 7.067], [2.675, 9.249, 9.618], [8.714, 6.443, 12.186], [3.176, 5.827, 11.378], [3.494, 0.496, 12.659], [1.352, 7.004, 6.319], [7.817, 1.752, 6.082], [5.42, 7.312, 5.232], [9.778, 3.491, 6.367], [0.183, 9.163, 10.385], [3.579, 0.453, 5.876], [7.213, 4.217, 12.478], [2.006, 3.444, 6.257], [3.812, 8.688, 10.614], [9.753, 10.49, 5.725], [1.272, 7.04, 7.953], [4.352, 4.936, 12.085], [5.799, 8.831, 5.798], [4.208, 9.897, 11.668], [2.869, 7.014, 5.771], [2.243, 1.19, 11.857], [7.788, 0.97, 8.848], [6.238, 1.427, 8.637], [0.658, 9.84, 6.221], [8.362, 4.716, 10.125], [2.009, 0.063, 5.667], [0.411, 5.864, 10.374], [0.725, 9.852, 7.83], [8.207, 0.585, 10.315], [2.865, 6.738, 14.109], [3.978, 0.544, 7.454], [3.627, 3.347, 6.079], [0.73, 4.552, 11.362], [1.287, 1.006, 9.495], [5.976, 8.555, 7.391], [4.214, 4.76, 5.48], [7.401, 4.099, 7.59], [7.713, 8.286, 15.441], [3.288, 7.449, 11.552], [3.795, 1.93, 9.765], [8.464, 4.92, 11.767], [1.364, 5.837, 9.05], [6.485, 5.266, 15.716], [1.682, 1.072, 19.814], [1.172, 9.877, 9.367], [1.531, 3.341, 10.619], [4.566, 9.791, 5.315], [4.319, 6.324, 5.975], [5.517, 3.971, 15.332], [2.846, 5.655, 9.766], [7.145, 4.498, 21.888], [9.732, 2.744, 22.987], [4.482, 9.747, 22.979], [3.027, 4.767, 18.083], [9.734, 9.744, 22.984], [8.585, 0.998, 23.412], [5.736, 6.245, 21.404], [3.014, 6.246, 21.599], [1.898, 4.498, 21.891], [5.814, 6.08, 19.2], [1.118, 8.024, 16.228], [3.183, 0.788, 18.098], [9.731, 6.243, 22.986], [5.776, 4.5, 23.363], [9.373, 6.554, 18.012], [1.841, 4.491, 19.735], [0.526, 7.999, 23.353], [1.279, 8.064, 19.633], [4.366, 1.787, 13.141], [1.898, 7.998, 21.883], [6.56, 9.785, 17.437], [8.584, 4.498, 23.415], [7.033, 4.538, 19.804], [0.525, 4.493, 23.36], [1.628, 6.188, 17.86], [4.024, 6.568, 18.392], [5.738, 8.508, 15.865], [2.156, 8.374, 14.591], [6.863, 1.364, 12.465], [7.147, 7.992, 21.884], [5.722, 9.919, 14.618], [3.011, 2.749, 21.603], [7.128, 0.856, 19.762], [4.706, 4.115, 18.881], [7.494, 2.621, 17.86], [0.487, 2.74, 21.405], [6.128, 2.701, 19.292], [8.266, 6.243, 21.593], [9.768, 4.365, 19.481], [5.732, 2.755, 21.403], [7.148, 0.997, 21.885], [3.011, 9.748, 21.591], [10.82, 10.0, 19.261], [5.774, 0.999, 23.352], [0.487, 2.821, 19.217], [5.787, 9.813, 19.29], [8.585, 7.99, 23.412], [9.234, 9.385, 18.27], [8.261, 2.749, 21.598], [3.335, 8.001, 23.41], [4.706, 1.227, 19.286], [4.482, 2.749, 22.989], [1.627, 9.974, 17.775], [1.896, 0.997, 21.885], [6.508, 5.67, 17.377], [3.335, 0.996, 23.41], [6.559, 7.924, 19.694], [0.484, 9.748, 21.399], [5.776, 7.998, 23.356], [8.268, 0.66, 17.38], [10.775, 6.124, 19.296], [3.334, 4.5, 23.42], [4.483, 6.248, 22.989], [2.557, 8.058, 17.749], [5.734, 9.743, 21.396], [7.408, 1.242, 15.664], [9.547, 10.386, 15.812], [2.132, 2.652, 17.811], [0.491, 6.242, 21.406], [0.346, 8.816, 13.669], [0.525, 0.992, 23.359], [8.258, 9.744, 21.602], [3.902, 5.062, 14.245], [7.876, 10.111, 14.363], [9.522, 8.158, 16.531], [5.562, 6.49, 15.11], [0.484, 0.538, 14.081], [8.04, 9.444, 12.31], [5.461, 1.7, 15.02], [3.951, 9.36, 18.669], [9.849, 1.299, 18.666], [8.047, 4.998, 15.567], [10.566, 3.665, 17.118], [5.722, 3.143, 11.655], [3.683, 8.454, 16.117], [9.9, 4.11, 12.11], [9.405, 0.922, 12.863], [8.566, 4.545, 17.557], [2.689, 10.25, 13.881], [4.114, 1.224, 16.511], [9.713, 8.182, 11.914], [1.905, 5.224, 12.284]]}, "run_times": ["melt and quench of 2 cells with the learned potential PET-MAD, 64 runs (164 atoms): 2,031 to 5,452 s each on 4 vCPUs (AMD EPYC, Intel Xeon).", "r²SCAN relaxation in VASP, 128 runs (164 atoms): 2,058 to 8,592 s each on 16 vCPUs (AMD EPYC, Intel Xeon).", "HSE06 single point in VASP, 4 runs (164 atoms): 1,301 to 2,022 s each on 16 vCPUs (AMD EPYC, Intel Xeon)."]}